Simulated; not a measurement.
{"formula": "CsRbPbCl4", "space_group": "I4mm", "property": "refractive index and optical absorption", "method": {"name": "r²SCAN with spin–orbit coupling, by independent particles, with the shift that would give HSE06's gap without the coupling, and without excitons, local fields or phonons", "program": "dft", "known_error": "In our tests it missed 15 measured gaps of compounds of Tl, Pb or Bi by 0.4 eV on average, mostly too low, and eight refractive indices were 4% too high."}, "notes": ["Each transition is smeared by 0.1 eV, which limits how well an onset is placed.", "If this is a halide perovskite, its gap with the coupling is far too narrow: in our tests by 0.5 eV with germanium, and in static cubic cells by 1.1 to 2.1 with tin and 1.5 with lead.", "The remaining notes are on the crystal's structure and ground state.", "Without spin–orbit coupling, the gap in r²SCAN+rVV10 of a halide of Tl or Pb is typically about 10% too narrow.", "With spin–orbit coupling a gap in r²SCAN+rVV10 is usually too narrow, so it needn't be nearer the real one than the gap without."], "values": {"refractive_index_at_long_wavelengths": 1.8, "electronic_permittivity": 3.25, "refractive_index_at_589_nm": 1.92, "refractive_index_at_589_nm_by_polarisation": {"across c": 1.97, "along c": 1.82}, "birefringence_at_long_wavelengths": 0.062, "birefringence_at_589_nm": 0.154, "abbe_number": null, "onset_of_direct_absorption_at_1_per_μm_eV": 2.42, "onset_above_band_gap_eV": 0.0, "onset_of_direct_absorption_at_10_per_μm_eV": 3.79, "direct_absorption_at_589_nm_per_μm": 0, "efficiency_of_an_ideal_solar_cell_0.5_μm_thick_by_direct_absorption_percent": 13.9}, "structure": {"cell": {"a": 5.574, "c": 16.872}, "sites": [["Cs", "2a", 0, 0, 0], ["Rb", "2a", 0, 0, 0.2771], ["Pb", "2a", 0, 0, 0.6382], ["Cl", "2a", 0, 0, 0.4667], ["Cl", "2a", 0, 0, 0.8042], ["Cl", "4b", 0, 0.5, 0.1462]], "relaxed_in": "r²SCAN+rVV10", "starting_structure": "a calculated one from the Alexandria database"}, "ground_state": {"method": "r²SCAN+rVV10", "program": "dft", "energy_above_hull_meV_per_atom": 57, "magnetic_order": "none"}, "notes_on_the_results": {"notes": ["Every transition is moved up by 0.37 eV, which without the coupling would make the least direct gap 3.35 eV, as in HSE06. The coupling narrows r²SCAN's least direct gap by 0.93 eV, to 2.05 eV, which the shift makes 2.42 eV. It narrows r²SCAN's band gap by 0.93 eV, and the same change turns the 3.35 eV in HSE06 into 2.42 eV.", "Some polarisation reaches 1 per μm at 2.42 eV, and at 3.25 eV all of them do, a spread of 0.83 eV. By axis, it is first reached at 2.42 eV across c and 3.25 eV along c.", "Up to 9 eV, the mean ε₂, smoothed by 0.1 eV, has peaks of 1.9 at 4.2 eV, 2.9 at 5.8 eV and 2.3 at 7.0 eV.", "The mean index rises by 0.1060 from 656 to 486 nm, for an Abbe number of 8.7, which doesn't count, since the crystal absorbs at or near those wavelengths.", "Sunlight (AM1.5G) offers 7.2 mA/cm² above the band gap of 2.42 eV, of which a film 500 nm thick on a mirror, with no reflection at its front, absorbs 7.1. With only the radiative loss of a perfect absorber with that gap, a film's efficiency would be 13.9%.", "Without the coupling, by the same functional and shift, absorption would reach 1 per μm at 3.35 eV, which is at its band gap of 3.35 eV; the spread between polarisations would be 1.04 eV; the index at 589 nm would be 1.83; the Abbe number would be 15.0; a film's efficiency would be 2.0%."]}, "run_times": {"this_property": ["r²SCAN single point, 2 runs (7 atoms): 10 s (32 k-points) and 16 s (147 k-points) on 4 vCPUs (Intel Xeon).", "r²SCAN single point with band energies, 2 runs (7 atoms, 32 k-points): 12 s (bands at 22 k-points) and 22 s (bands at 51 k-points) on 4 vCPUs (Intel Xeon).", "HSE06 single point with band energies (7 atoms, 32 k-points, bands at 1 k-point): 11 s on 16 vCPUs (Intel Xeon).", "r²SCAN+SOC single point with band energies (7 atoms, 32 k-points, with a search for the band edges over many further k-points): 15 s on 16 vCPUs (Intel Xeon).", "r²SCAN+SOC single point with independent-particle optics (7 atoms, 75 k-points, 9,375-point k-mesh for the optics, 150 bands): 12 min on 16 vCPUs (Intel Xeon).", "r²SCAN single point with independent-particle optics (7 atoms, 75 k-points, 9,375-point k-mesh for the optics, 75 bands): 96 s on 16 vCPUs (Intel Xeon).", "r²SCAN single point with independent-particle optics (7 atoms, 75 k-points, 75 bands, k·p interpolation between the k-points): 51 s on 4 vCPUs (Intel Xeon).", "Together these used 4.0 vCPU-hours."]}}